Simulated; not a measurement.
{"material": "amorphous La₅₅Al₄₀Ta₅ oxide", "nominal_atomic_percent": {"Al": 15.69, "La": 21.57, "O": 60.78, "Ta": 1.96}, "how_its_cells_were_made": "The learned potential PET-MAD-S 1.6 cooled 6 melts of about 102 atoms (starting temperature 3500 to 4300 K) at 77 to 94 K/ps, with its pressure corrected to DFT's, to 45% of their starting temperature, and then to 300 K in a few ps. VASP, in r²SCAN+rVV10 without spin, then relaxed each glass's atoms and volume at 0 K. Springs kept the hot anions from pairing. So fast a quench leaves more disorder than a real glass has, and the composition may really crystallise or unmix.", "cell": "Number 4 of 6. One cell's values scatter about the glass's.", "atoms_in_the_cell": {"Al": 16, "La": 22, "O": 62, "Ta": 2}, "structure": {"method": "A learned potential's quench, last relaxed in r²SCAN+rVV10 by our DFT code.", "cubic_cell_side_angstrom": 11.4, "positions_angstrom": {"Al": [[3.95, 9.4, 8.75], [7.49, 8.07, 5.86], [1.11, 10.76, 8.24], [6.15, 2.43, 4.42], [6.59, 2.68, 8.18], [9.0, 6.33, 3.97], [3.93, 4.05, 8.39], [4.83, 9.21, 5.67], [2.02, 3.9, 10.47], [6.34, 3.7, 10.8], [0.76, 5.0, 1.64], [9.83, 6.8, 0.98], [9.18, 1.1, 4.22], [5.53, 6.58, 8.23], [7.16, 6.29, 11.25], [0.44, 2.21, 3.62]], "La": [[2.93, 11.1, 2.68], [3.95, 0.82, 6.2], [6.83, 9.48, 10.82], [8.96, 0.98, 9.98], [10.67, 6.14, 6.53], [2.7, 4.05, 5.36], [9.74, 4.66, 9.9], [3.98, 6.65, 11.3], [4.28, 3.44, 2.03], [9.04, 3.62, 1.91], [0.81, 2.45, 7.88], [6.69, 0.57, 1.91], [0.74, 1.19, 0.16], [10.11, 10.32, 2.12], [5.93, 8.58, 2.77], [4.46, 1.01, 10.59], [5.85, 5.4, 5.17], [11.08, 9.34, 5.47], [10.27, 8.91, 9.71], [1.84, 6.98, 8.4], [2.46, 7.42, 4.12], [7.93, 10.93, 6.88]], "O": [[1.18, 6.56, 2.27], [4.97, 3.11, 5.51], [10.74, 5.33, 0.6], [4.25, 7.65, 8.89], [9.02, 4.8, 4.98], [10.06, 4.0, 7.47], [2.21, 9.53, 8.82], [4.58, 5.33, 7.36], [3.28, 8.15, 1.84], [2.51, 2.27, 10.06], [5.08, 4.74, 0.27], [0.19, 3.74, 2.74], [2.0, 2.09, 4.44], [1.75, 7.53, 10.95], [6.14, 7.41, 0.74], [3.81, 5.24, 3.74], [6.56, 9.52, 5.36], [10.88, 6.76, 8.8], [8.99, 8.62, 6.51], [9.17, 1.57, 7.31], [8.36, 10.08, 9.08], [1.5, 10.22, 0.73], [2.15, 4.38, 0.74], [9.92, 2.59, 0.03], [0.31, 0.57, 9.29], [6.35, 6.14, 9.7], [5.05, 10.38, 1.69], [8.89, 1.25, 2.53], [6.58, 3.7, 3.29], [10.38, 2.29, 4.79], [5.24, 3.25, 9.25], [0.33, 0.81, 2.56], [7.74, 1.78, 5.03], [1.81, 0.37, 7.01], [6.99, 0.26, 10.99], [11.15, 9.78, 7.75], [7.28, 3.73, 6.89], [2.98, 5.03, 9.52], [7.65, 3.01, 9.57], [10.37, 7.25, 4.49], [1.22, 4.94, 6.84], [7.77, 9.75, 1.84], [7.48, 7.1, 4.39], [3.76, 10.16, 4.65], [1.03, 9.19, 3.17], [4.76, 10.16, 10.06], [6.14, 1.09, 7.62], [8.91, 6.12, 2.28], [0.43, 3.8, 9.77], [10.79, 8.26, 0.95], [9.46, 10.89, 4.71], [4.66, 7.61, 4.96], [1.29, 7.66, 6.19], [5.88, 2.38, 0.53], [8.73, 7.13, 11.0], [3.1, 2.86, 7.4], [7.72, 4.65, 0.16], [4.57, 9.95, 7.22], [5.14, 1.23, 3.64], [6.59, 7.1, 6.98], [3.17, 1.43, 1.16], [10.14, 10.91, 11.36]], "Ta": [[8.95, 3.16, 6.22], [1.42, 8.39, 1.22]]}}, "density": {"method": "The volume that VASP's r²SCAN+rVV10 gave after the learned potential's quench.", "known_error": "It was 4% from the measured density (root mean square) in 45 oxide glasses and dense films.", "g_per_cm3": 5.43}, "thermal_conductivity": {"method": "Calculated by the harmonic theory of Allen and Feldman, in r²SCAN+rVV10 without spin, by our plane-wave PAW DFT code. That relaxed the cell's atoms again at its volume, to 0.003 eV/Å, and found its force constants by perturbation theory, at 500 eV and Γ. They were interpolated to 4×4×4 wavevectors, with the long-ranged forces of the Born charges. A mode's diffusivity sums its couplings to the others by the heat flux, and we gave that sum's delta function a Gaussian's standard deviation of 0.99 meV, which is four spacings of the lower half of the modes. The modes have Bose–Einstein statistics, and the structure is frozen at every temperature. Anharmonicity, the long free paths of sound waves, any electrons' heat and a film's interfaces are left out.", "known_error": "It usually reads low, and it failed its check on films. For about 55 bulk oxide glasses at room temperature, it gave a median 0.8 of the measured value, and 0.65 to 1.1 for eight in ten. About a quarter of those were measured as diffusivities, which we multiplied by our own heat capacities. For 19 oxide and nitride films the median was 0.8 too, but that range was 0.5 to 1.6, and it predicted the changes between one laboratory's films no better than assuming none. In–Zn and In–Ga–Zn oxides read 0.45 to 0.75, and no oxide of Hf or Zr could be checked. Other temperatures are nearly unchecked, and the cold values can be much lower still, as Si₃N₄'s was at 100 K.", "cautions": ["Some of these results are doubtful; see the notes after them."], "at_300_k_w_per_m_k": 0.795, "along_x_y_and_z_at_300_k_w_per_m_k": [0.788, 0.841, 0.756], "by_temperature_w_per_m_k": {"100 K": 0.422, "150 K": 0.573, "200 K": 0.676, "250 K": 0.747, "300 K": 0.795, "400 K": 0.854, "500 K": 0.887, "600 K": 0.907}, "notes_on_the_results": {"cautions": ["In this cell, some interpolated modes away from Γ are imaginary, and are left out.", "In this cell, halving or doubling the Gaussian changes the value at 100 K by 11%."]}}, "dielectric_response": {"method": "Perturbation theory in r²SCAN+rVV10 by our DFT code, on a shifted 2×2×2 mesh, with the ions' part from the harmonic modes at Γ. One soft mode can dominate that part in a cell.", "known_error": "These weren't themselves checked against measurements. In 356 oxide cells both constants were a median 2% above those of a method in VASP, whose static constant erred by about 25% against measured oxides. That one was 1.6 to 1.8 times too high for five of nine films with much La or Zr, and only 0.4 to 0.6 of the four highest measured constants, those of Nb₂O₅, SrTa₂O₆, LaLuO₃ and a bismuth borate.", "electronic_dielectric_constant": 3.76, "static_dielectric_constant": 29.0, "mean_born_charges_e": {"Al": 2.71, "La": 4.01, "O": -2.3, "Ta": 5.59}}, "run_times": ["r²SCAN+rVV10 relaxation, perturbation theory with a field and Allen–Feldman sums in our DFT code (102 atoms): 602 s on 16 vCPUs (AMD EPYC)."]}